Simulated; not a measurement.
{"formula": "Lu2WO6", "space_group": "P2/c", "property": "point defect", "of": {"defect": "Cl on O's site", "site": ["O", "4g", 0.3476, 0.0332, 0.0696]}, "method": {"name": "r²SCAN supercell at one k-point, searched from several starting structures in PBEsol, relaxed in VASP, given its energies by single points in our DFT code, corrected for its size, and set against HSE06's band edges", "program": "VASP 6.6.1 for the supercells' structures, with our DFT code for their energies, our DFT code for the band edges and the permittivity, and pydefect 0.10.1 for the correction", "known_error": "Twenty donors' levels were 0.15 eV from measured ones on average, but the seven deeper than 0.1 eV were 0.4 off and the worst 1.4; formation energies were 0.5 eV off for Schottky and Frenkel pairs, nearly all in halides, and a like calculation of neutral oxygen vacancies was 0.8 eV off. All those tests but the oxygen vacancies' had VASP's energies for the supercells, and not our DFT code's. The cells weren't relaxed again in our DFT code, which would usually change the energies only slightly. A capture's relaxation and emission peak are more sensitive to that."}, "notes": ["The remaining notes are on the crystal's structure and ground state.", "In a wide-gap oxide of Ti, V, Nb, Ta, Mo or W, the gap in r²SCAN is typically 0 to 15% below the measured edge of absorption, by our tests.", "With spin–orbit coupling a gap in r²SCAN is usually too narrow, so it needn't be nearer the real one than the gap without."], "caution": "Some of these results are doubtful; see the notes after them.", "values": {"host_band_gap_eV": 4.71, "stable_charges": [1, 0], "further_charges_may_be_stable": true, "transition_levels": [{"charges": "+1/0", "above_valence_band_eV": 3.94, "below_conduction_band_eV": 0.77}], "formation_energy_with_fermi_level_at_valence_band_top_eV": {"+1": -1.42, "0": 2.52, "-1": 7.91}, "formation_energy_with_fermi_level_in_mid_gap_eV": 0.93, "growth_for_these_energies": {"favours_the_defect": "most", "chemical_potentials_from_elements_at_0_K_eV": {"Cl": -1.67, "O": -3.13}, "in_equilibrium_with": ["solid WO₂ from the Materials Project", "solid LuOCl (structure by analogy)"]}, "unpaired_electrons": {"+1": 0, "0": 1}, "capture_of_a_carrier": {"charge_before": 0, "captures": "hole", "zero_phonon_line_eV": 3.94, "relaxation_energy_eV": 0.87, "mean_phonon_energy_meV": 77, "huang_rhys_factor": 11.3, "classical_barrier_to_nonradiative_capture_eV": 2.73, "emission_peak_if_radiative_eV": 3.08, "emission_width_at_300_K_eV": 0.64}}, "structure": {"cell": {"a": 7.536, "b": 5.258, "c": 11.195, "beta": 104.74}, "sites": [["Lu", "2e", 0, 0.1833, 0.25], ["Lu", "2f", 0.5, 0.2395, 0.25], ["Lu", "4g", 0.2963, 0.3167, 0.9213], ["W", "4g", 0.2213, 0.2438, 0.6132], ["O", "4g", 0.012, 0.142, 0.8863], ["O", "4g", 0.1326, 0.3466, 0.4499], ["O", "4g", 0.2105, 0.4827, 0.2291], ["O", "4g", 0.2894, 0.036, 0.7744], ["O", "4g", 0.3476, 0.0332, 0.0696], ["O", "4g", 0.4396, 0.4588, 0.604]], "relaxed_in": "r²SCAN", "starting_structure": "a measured one from the Crystallography Open Database"}, "ground_state": {"method": "r²SCAN", "program": "our DFT code", "energy_above_hull_meV_per_atom": 0, "magnetic_order": "none"}, "notes_on_the_results": {"notes": ["Charges from +1 to −1 were calculated, in a supercell of 72 atoms whose images lie 9.2 Å apart. There, at one mean-value k-point, away from Γ, VASP relaxed twelve defect structures with PBEsol, and then, with r²SCAN, the best at each charge that the defect held. A relaxation stops, often at its first step in the second functional, once it is predicted to gain under 4 meV more in the first or 8 meV in the second, and that gain is counted. One that runs out of steps may have up to 50 meV left. The size correction (after Kumagai and Oba) uses a static permittivity of 16 to 29 by axis. Of three sites it is on the one that is lowest at a charge of +1, by 0.37 and 0.81 eV in PBEsol. Its other charges were started only there, and on another site its levels may differ. Of the six sites that O has, only three were calculated.", "Aligned by the mean electrostatic potential, HSE06's valence-band top lies 0.84 eV below r²SCAN's, and its conduction-band bottom 0.44 eV above r²SCAN's, whose gap is 3.43 eV with the supercell's settings. These values leave out spin–orbit coupling, which narrows the ground state's gap by 0.16 eV. Unless it is said below, a deep level stays put while those edges move, so its depth changes by that edge's shift.", "The formation energies and levels are from single points in our DFT code with r²SCAN, at the same k-point, on the structures that VASP relaxed: the perfect cell's and the defect's at charges of +1, 0 and −1. The elements' energies are our DFT code's too, as the chemical potentials are. The structures, the spins, the orbitals that decide which states count and the relaxation that follows a capture are VASP's. So are r²SCAN's own gap and band edges above.", "At a charge of +1, it has 1 W at 2.45 Å, 3 Lu at 2.47 to 2.80 Å and 7 O at 2.66 to 2.91 Å, where O had 1 W at 1.87 Å, 2 Lu at 2.19 to 2.32 Å and 5 O at 2.47 to 2.87 Å, and lies 0.6 Å off the site. At a charge of 0, with one unpaired electron and 77% of the atoms' spin on one W, it has 1 W at 2.44 Å, 3 Lu at 2.46 to 2.79 Å and 7 O at 2.68 to 2.92 Å, where O had 1 W at 1.87 Å, 2 Lu at 2.19 to 2.32 Å and 5 O at 2.47 to 2.87 Å, and lies 0.6 Å off the site.", "At a charge of 0 the defect can capture a hole from the valence-band top, which frees 3.94 eV. The atoms then move, by 2.0 amu^½ Å in mass-weighted distance, and give 0.87 eV to phonons, so the emission peaks at 3.08 eV. Of that relaxation, 0.31 eV is the correction for the cell's size, mostly for the ions' polarisation beyond it. The motion and its forces are only those within the cell. By the forces that set off that motion, the phonons' mean energy is 77 meV, and so the Huang–Rhys factor is 11. That makes the band 0.61 eV wide at half its height in the cold, and 0.64 eV at 300 K. The two states' parabolas cross 2.7 eV up, which is the classical barrier to capture without light. Any error in HSE06's gap passes into these energies. Stiff modes rule the phonons' mean energy, so the Huang–Rhys factor is a lower bound. In our tests in GaN, this method's emission peaks were 0.15 to 0.9 eV too low.", "At a charge of −1 the extra electrons spread widely from each of the search's usual starting structures that settled in PBEsol, whose conduction band lies too low. So four distorted starting structures were relaxed again at a k-point where that band lies 0.06 eV higher. None gave a settled structure with those electrons localised in the gap. A DX centre isn't ruled out.", "Cl₂ and O₂ are taken as no richer than at 1000 K and 1 bar, and all else is at 0 K. With the Fermi level less than 1.42 eV above the valence-band top its energy is below zero, so it would form until it had pushed the Fermi level back. The supercell's shape and volume were held, and the strain around this Cl reaches its images, so the formation energies may be too high or too low.", "At a charge of −1, where it isn't stable, the last carriers may be the band's own, which only so small a cell holds near the defect. Only the nearest neighbours are listed, so longer bonds may be left out. In such a compound of W, HSE06's gap may be too wide as well as too narrow, and the levels' depths err with it. The edges' error also passes into the formation energies of charged states, and of those with a shallow or localised carrier.", "The remaining notes are on the crystal's structure and ground state.", "Learned potentials relaxed some other structures of this formula and put them higher, and DFT didn't calculate them, so one may still be lower.", "The ground state's band edges weren't searched for again with spin–orbit coupling, so its gap with that may be too wide."]}, "run_times": {"this_property": ["Our DFT code, r²SCAN single point, 5 runs: from 28 s (72 atoms, 1 k-point) to 53 s (72 atoms, 1 k-point, spin-polarised) on 4 vCPUs (Intel Xeon), summing to 3.4 min.", "Our DFT code, HSE06 single point with band energies (36 atoms, 12 k-points, bands at 3 k-points): 3.9 min on 16 vCPUs (AMD EPYC).", "Our DFT code, r²SCAN single point with band energies (36 atoms, 50 k-points, bands at 4 k-points): 32 s on 4 vCPUs (Intel Xeon 6975P-C).", "Our DFT code, r²SCAN DFPT Γ-point phonons, permittivity and Born charges with their ground state (36 atoms, 24 k-points, further k-points of its own for the field's response): 1.8 min on 16 vCPUs (AMD EPYC).", "pydefect, finite-size charge corrections, 14 runs: 2 to 3 s each on 4 vCPUs (AMD EPYC), summing to 36 s.", "Its runs, timed or not, include those on the perfect crystal, and any on an element, but not those behind its hull of competing phases."]}}